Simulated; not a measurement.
{"material": "amorphous P₀.₆Zr₀.₄O₂.₃ on 4H-SiC", "family": "amorphous insulators on GaN and silicon carbide", "design": {"channel": "4H-SiC", "host": "P", "guest": "Zr", "share": 0.4, "nitrogen": 0}, "what": "one cell of amorphous P₀.₆Zr₀.₄O₂.₃", "formula": "Zr12O69P18", "method": "Quenched from the melt with the learned potential PET-MAD, which also gave the vibrations, and relaxed with its cell in r²SCAN (our DFT code). The gap with vibrations is from one snapshot, so its difference from the gap at rest is noisy. A gap is at Γ. It passes over one filled level for every 20 anions, and up to as many empty ones that are spread over fewer than ten atoms. The optical permittivity is from r²SCAN in VASP.", "check_against_measurements": {"summary": "Barriers for holes were compared with 18 photoemission values from three groups, mostly of simple oxides on GaN. A change of insulator within one group's values was 0.63 eV off, against 1.03 eV for predicting no change, but among the metal oxides alone it was hardly better than predicting no change. Barriers for electrons failed the same check (1.6 eV off, no better than no change), and oxynitrides, the interface's own dipole and the other properties are unchecked.", "properties": {"barrier for holes": {"bar": "missed, with an error in a change of 0.63 eV, where 0.5 was allowed and predicting no change gives 1.03", "least_change_taken_as_resolved": "0.65 eV"}}, "failed": {"barrier for electrons": "an error in a change of 1.63 eV, against a bar of 0.50 and 1.60 for predicting no change"}}, "known_limit": "Against 12 measured cases on GaN and SiC, ten of this method's conduction edges were within about 0.8 eV, as often high as low. MgO's was about 3 eV too low, and that of an oxide of Al and Ti 1.5 eV too high. So a change in the barrier for electrons between insulators was no better than predicting none.", "caveats": ["By our own rule, a cell is partly crystallised if its cations' strongest Bragg peak is over half a perfect crystal's. Glassy ones have 0.15 to 0.4 of it, and some lie between.", "The hybrid's gaps of these glasses can miss those of real films by about 2 eV either way. Silica's is 9.9 eV against a measured 8.9 (Afanas'ev and Stesmans, 2000), and MgO's barriers on GaN are 2.3 eV for holes and 0.1 for electrons, against a measured 1.2 and 2.8 (Supardan and colleagues, 2019)."], "quench_ps": 14.1, "partly_crystallised": false, "density_g_cm3": 3.049, "optical_permittivity_zz": 2.742, "gap_ev": {"r2scan": 4.627, "hse06": 5.842, "dielectric_dependent_pbe0": 7.832, "dielectric_dependent_pbe0_with_vibrations": 7.64}, "cations": {"P": {"anions_around": 4.0, "median_bond_angstrom": 1.533}, "Zr": {"anions_around": 6.083, "median_bond_angstrom": 2.121}}, "largest_force_left_ev_angstrom": 0.059, "structure_from_learned_potential": {"lattice_angstrom": [[11.544, 0.0, 0.0], [0.0, 11.544, 0.0], [0.0, 0.0, 11.544]], "sites_fractional": [["P", 0.4668, 0.2329, 0.9921], ["O", 0.3705, 0.0878, 0.674], ["O", 0.3327, 0.0175, 0.1891], ["O", 0.0677, 0.158, 0.3707], ["P", 0.2173, 0.6121, 0.7399], ["Zr", 0.5046, 0.0764, 0.2212], ["Zr", 0.5009, 0.1065, 0.562], ["P", 0.1499, 0.5154, 0.9718], ["O", 0.5976, 0.2906, 0.046], ["O", 0.7068, 0.6896, 0.1914], ["O", 0.1265, 0.7192, 0.3971], ["Zr", 0.9309, 0.1933, 0.2604], ["O", 0.5338, 0.9104, 0.2262], ["O", 0.2438, 0.2332, 0.2733], ["O", 0.6896, 0.78, 0.6516], ["Zr", 0.0202, 0.8442, 0.1234], ["Zr", 0.5947, 0.7781, 0.3009], ["O", 0.095, 0.3905, 0.9697], ["P", 0.5912, 0.8483, 0.6008], ["O", 0.7401, 0.8855, 0.3227], ["O", 0.7864, 0.6523, 0.4944], ["O", 0.4742, 0.2475, 0.8667], ["O", 0.2943, 0.6208, 0.3003], ["O", 0.7647, 0.1717, 0.9633], ["O", 0.9177, 0.7088, 0.2374], ["P", 0.2659, 0.1362, 0.7403], ["O", 0.4747, 0.8191, 0.6715], ["O", 0.9919, 0.7205, 0.6038], ["Zr", 0.706, 0.5929, 0.645], ["P", 0.0359, 0.4314, 0.3524], ["P", 0.0197, 0.7767, 0.7172], ["O", 0.5891, 0.4796, 0.5693], ["O", 0.0496, 0.903, 0.7086], ["O", 0.2461, 0.2193, 0.4932], ["P", 0.2473, 0.9643, 0.2685], ["P", 0.7047, 0.2116, 0.0747], ["O", 0.9356, 0.3426, 0.3385], ["P", 0.1981, 0.1717, 0.3811], ["O", 0.5005, 0.6283, 0.3728], ["O", 0.2253, 0.5401, 0.8549], ["P", 0.4559, 0.7148, 0.764], ["O", 0.4326, 0.4718, 0.2305], ["O", 0.0634, 0.6112, 0.9847], ["O", 0.4648, 0.689, 0.1756], ["O", 0.3587, 0.2926, 0.0501], ["O", 0.5387, 0.2731, 0.5846], ["Zr", 0.8848, 0.6214, 0.9087], ["O", 0.8381, 0.4569, 0.644], ["O", 0.0416, 0.2272, 0.1204], ["O", 0.8648, 0.7626, 0.0445], ["O", 0.2432, 0.039, 0.3833], ["O", 0.9358, 0.884, 0.4032], ["Zr", 0.2009, 0.3311, 0.1252], ["O", 0.1528, 0.7332, 0.1784], ["O", 0.6078, 0.9796, 0.6175], ["Zr", 0.9282, 0.2569, 0.971], ["P", 0.5226, 0.3776, 0.2938], ["O", 0.8416, 0.5592, 0.0801], ["O", 0.8374, 0.0796, 0.3617], ["O", 0.643, 0.4155, 0.2905], ["O", 0.2408, 0.5011, 0.0656], ["O", 0.4281, 0.7567, 0.8796], ["O", 0.1052, 0.434, 0.239], ["O", 0.2874, 0.8397, 0.3124], ["O", 0.1757, 0.5389, 0.6422], ["O", 0.9775, 0.5429, 0.3839], ["Zr", 0.932, 0.7034, 0.4347], ["O", 0.0762, 0.9003, 0.9788], ["P", 0.2069, 0.7251, 0.2974], ["P", 0.4291, 0.6039, 0.2658], ["O", 0.6734, 0.1191, 0.1631], ["P", 0.8524, 0.9515, 0.3252], ["O", 0.4868, 0.2612, 0.2488], ["P", 0.4929, 0.394, 0.5506], ["O", 0.14, 0.7194, 0.7639], ["O", 0.4754, 0.113, 0.0466], ["O", 0.8137, 0.276, 0.1306], ["Zr", 0.0981, 0.0091, 0.8442], ["O", 0.3364, 0.6585, 0.7061], ["O", 0.4618, 0.385, 0.418], ["Zr", 0.1981, 0.3632, 0.6025], ["O", 0.1191, 0.3968, 0.4484], ["O", 0.9849, 0.5315, 0.7879], ["O", 0.1276, 0.9569, 0.2194], ["O", 0.5445, 0.6246, 0.7351], ["O", 0.9318, 0.7625, 0.8126], ["O", 0.5651, 0.8238, 0.4745], ["O", 0.8828, 0.354, 0.8339], ["P", 0.9332, 0.4233, 0.7285], ["O", 0.9073, 0.9666, 0.2007], ["O", 0.9912, 0.1272, 0.892], ["P", 0.8271, 0.6742, 0.144], ["O", 0.153, 0.0916, 0.6872], ["O", 0.2589, 0.0859, 0.8651], ["O", 0.4861, 0.0826, 0.402], ["O", 0.0318, 0.3532, 0.6733], ["O", 0.375, 0.4205, 0.6017], ["O", 0.2632, 0.2686, 0.7363], ["O", 0.7562, 0.594, 0.8118]]}, "structure_after_r2scan": {"lattice_angstrom": [[11.196, 0.177, -0.22], [0.177, 11.764, 0.091], [-0.22, 0.091, 11.406]], "sites_fractional": [["P", 0.4514, 0.2196, 0.992], ["O", 0.3508, 0.066, 0.6561], ["O", 0.3653, 0.9914, 0.2227], ["O", 0.054, 0.1667, 0.3536], ["P", 0.2124, 0.6216, 0.747], ["Zr", 0.5267, 0.0768, 0.2393], ["Zr", 0.5022, 0.0974, 0.5791], ["P", 0.1402, 0.5241, 0.978], ["O", 0.5756, 0.2954, 0.036], ["O", 0.7135, 0.702, 0.1948], ["O", 0.1239, 0.6933, 0.4043], ["Zr", 0.9006, 0.2102, 0.2506], ["O", 0.5974, 0.926, 0.2594], ["O", 0.2413, 0.2246, 0.2642], ["O", 0.6989, 0.7732, 0.655], ["Zr", 0.0329, 0.8341, 0.1093], ["Zr", 0.6262, 0.7752, 0.335], ["O", 0.0787, 0.4055, 0.9681], ["P", 0.5956, 0.8519, 0.6208], ["O", 0.7979, 0.8561, 0.3545], ["O", 0.7567, 0.6733, 0.4565], ["O", 0.4573, 0.2133, 0.8646], ["O", 0.313, 0.6209, 0.3321], ["O", 0.7543, 0.1834, 0.9585], ["O", 0.9347, 0.7073, 0.2158], ["P", 0.2489, 0.1229, 0.7234], ["O", 0.4844, 0.8245, 0.7005], ["O", 0.9645, 0.724, 0.5913], ["Zr", 0.6995, 0.592, 0.613], ["P", 0.0138, 0.4384, 0.3504], ["P", 0.9957, 0.78, 0.7055], ["O", 0.6101, 0.4453, 0.5788], ["O", 0.0221, 0.904, 0.6932], ["O", 0.2346, 0.2241, 0.4848], ["P", 0.2545, 0.956, 0.2779], ["P", 0.6985, 0.2359, 0.0665], ["O", 0.9153, 0.3478, 0.3411], ["P", 0.1879, 0.1712, 0.373], ["O", 0.5295, 0.6188, 0.4116], ["O", 0.2198, 0.5511, 0.8654], ["P", 0.4718, 0.6996, 0.7607], ["O", 0.4593, 0.4838, 0.2509], ["O", 0.0545, 0.6237, 0.9898], ["O", 0.4794, 0.7043, 0.2212], ["O", 0.3378, 0.2807, 0.0396], ["O", 0.535, 0.257, 0.6122], ["Zr", 0.865, 0.6259, 0.8954], ["O", 0.8518, 0.4761, 0.6153], ["O", 0.022, 0.2372, 0.1168], ["O", 0.854, 0.7675, 0.028], ["O", 0.2318, 0.0394, 0.3833], ["O", 0.0003, 0.8876, 0.3787], ["Zr", 0.1854, 0.331, 0.1259], ["O", 0.171, 0.7282, 0.1884], ["O", 0.6195, 0.9773, 0.6474], ["Zr", 0.9177, 0.2701, 0.9553], ["P", 0.5329, 0.3691, 0.3079], ["O", 0.8275, 0.5687, 0.0675], ["O", 0.851, 0.0656, 0.3473], ["O", 0.6616, 0.3862, 0.3196], ["O", 0.2331, 0.4981, 0.0757], ["O", 0.5015, 0.6957, 0.8855], ["O", 0.0856, 0.4328, 0.2385], ["O", 0.277, 0.8362, 0.345], ["O", 0.1893, 0.5452, 0.6471], ["O", 0.9465, 0.5481, 0.3718], ["Zr", 0.9254, 0.716, 0.4125], ["O", 0.0717, 0.8922, 0.9579], ["P", 0.213, 0.7181, 0.3155], ["P", 0.4518, 0.6076, 0.3022], ["O", 0.6994, 0.1547, 0.1746], ["P", 0.8903, 0.9448, 0.3159], ["O", 0.4866, 0.2676, 0.2457], ["P", 0.5006, 0.377, 0.5643], ["O", 0.1203, 0.7217, 0.7568], ["O", 0.478, 0.1108, 0.0645], ["O", 0.8007, 0.3179, 0.1046], ["Zr", 0.076, 0.0095, 0.8295], ["O", 0.3271, 0.6883, 0.7373], ["O", 0.4658, 0.3657, 0.4297], ["Zr", 0.202, 0.369, 0.5979], ["O", 0.1034, 0.4128, 0.452], ["O", 0.9808, 0.5386, 0.7865], ["O", 0.1481, 0.9526, 0.1942], ["O", 0.5242, 0.6198, 0.673], ["O", 0.908, 0.7655, 0.8007], ["O", 0.5547, 0.8436, 0.4922], ["O", 0.8704, 0.3638, 0.8103], ["P", 0.9344, 0.436, 0.7172], ["O", 0.9089, 0.9476, 0.1818], ["O", 0.9821, 0.1368, 0.8859], ["P", 0.8262, 0.6828, 0.1305], ["O", 0.1275, 0.091, 0.6706], ["O", 0.2458, 0.07, 0.8492], ["O", 0.5002, 0.0948, 0.4142], ["O", 0.0415, 0.3644, 0.6782], ["O", 0.3827, 0.4187, 0.611], ["O", 0.2592, 0.2521, 0.7218], ["O", 0.742, 0.5863, 0.7871]]}, "run_times": ["r²SCAN and HSE06 on the channel's crystal in our DFT code (8 atoms): 8 s on 16 vCPUs (Intel Xeon).", "melt, quench and vibrations of the glass with PET-MAD, 6 runs (99 atoms): 1,820 to 2,513 s each on 4 vCPUs (AMD EPYC).", "r²SCAN relaxation of the glass in our DFT code, 6 runs (99 atoms): 142 to 941 s each on 16 vCPUs (AMD EPYC, Intel Xeon).", "levels of the glass in our DFT code, once with HSE06 and twice with dielectric-dependent PBE0, 6 runs (99 atoms): 174 to 318 s each on 16 vCPUs (AMD EPYC).", "melt and quench of the insulator on the channel with PET-MAD, 10 runs (279 atoms): 937 to 1,573 s each on 16 vCPUs (AMD EPYC, Intel Xeon).", "r²SCAN relaxation of the stack in our DFT code, 10 runs (375 atoms): 216 to 715 s each on 16 vCPUs (Intel Xeon)."]}